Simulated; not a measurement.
{"formula": "MgTa4Ir5", "space_group": "P4/mmm", "property": "relaxed structure and formation energy", "method": {"name": "r²SCAN", "program": "dft", "known_error": "On alloys and other crystals with few anions or none in our tests, it missed measured formation enthalpies by 0.05 eV per atom and volumes by 1.5% on average. Its competing phases and elements may have used any of our builds. Put on one zero, their energies agreed within 0.13 meV per atom in nine of ten, but about one magnetic run in fifty ended in another state."}, "notes": ["A learned potential took the relaxation's first steps, and DFT finished it. No distortion of lower symmetry was looked for, except any that an order of spins or orbitals brings, so the crystal may be unstable against one.", "The values with spin–orbit coupling rest on a further run, with no atom moved. All the others leave it out.", "The hull is built from a list of measured and predicted phases of these elements, in the same method. Most of those were relaxed by a learned potential and then loosely by DFT, which in a few left the potential's cell as it was.", "In our tests the cohesive energies of 22 transition metals missed by 0.4 eV per atom on average, and a compound carries its elements' errors in proportion.", "The states at the Fermi level are averaged over about 0.1 eV.", "A label such as Ta1 counts that element's sites, in the structure's order.", "The formation energy is relative to hcp Mg, bcc Ta and fcc Ir.", "Our list of phases has no other structure of this formula, so none was compared."], "structure": {"cell": {"a": 2.914, "c": 18.505}, "sites": [["Mg", "1a", 0, 0, 0], ["Ta", "2g", 0, 0, 0.1919], ["Ta", "2g", 0, 0, 0.3977], ["Ir", "1d", 0.5, 0.5, 0.5], ["Ir", "2h", 0.5, 0.5, 0.098], ["Ir", "2h", 0.5, 0.5, 0.2951]], "relaxed_in": "r²SCAN", "before_relaxation": {"source": "a calculated one from the Alexandria database", "space_group": "P4/mmm", "cell": {"a": 2.93, "c": 18.683}, "sites": [["Mg", "1a", 0, 0, 0], ["Ta", "2g", 0, 0, 0.193], ["Ta", "2g", 0, 0, 0.3981], ["Ir", "1d", 0.5, 0.5, 0.5], ["Ir", "2h", 0.5, 0.5, 0.0985], ["Ir", "2h", 0.5, 0.5, 0.2951]]}}, "values": {"formation_energy_eV_per_atom": -0.617, "energy_above_hull_meV_per_atom": 45, "cohesive_energy_eV_per_atom": 7.53, "band_gap_eV": 0.0, "states_at_fermi_level_per_eV_per_atom": 0.75, "unenhanced_sommerfeld_coefficient_mJ_per_K2_per_mol_of_atoms": 1.78, "density_g_per_cm3": 18.06, "volume_Å3_per_atom": 15.71, "magnetic_order": "none", "formation_energy_with_spin_orbit_eV_per_atom": -0.618, "band_gap_with_spin_orbit_eV": 0.0, "states_at_fermi_level_with_spin_orbit_per_eV_per_atom": 0.76, "dimensions_of_bonding": 3, "is_polar": false, "nearest_neighbours_Å": {"Ta–Ir": 2.7, "Mg–Ir": 2.75}, "neighbours": {"Mg": "8 Ir at 2.75 Å and 4 Mg at 2.91 Å [cuboctahedron]", "Ta1": "8 Ir (4 at 2.70 and 4 at 2.81 Å) and 4 Ta at 2.91 Å [cuboctahedron]", "Ta2": "8 Ir at 2.80 Å and 4 Ta at 2.91 Å [cuboctahedron]", "Ir1": "8 Ta at 2.80 Å and 4 Ir at 2.91 Å [cuboctahedron]", "Ir2": "4 Ta at 2.70 Å, 4 Mg at 2.75 Å and 4 Ir at 2.91 Å [cuboctahedron]", "Ir3": "8 Ta (4 at 2.80 and 4 at 2.81 Å) and 4 Ir at 2.91 Å [cuboctahedron]"}, "shortest_distances_of_other_pairs_Å": {"Mg–Ta": 3.55}, "lowest_mixture_of_other_formulas": [{"formula": "TaIr", "space_group": "Cmcm", "share_of_atoms": 0.6, "formation_energy_eV_per_atom": -0.652, "structure_is_by_analogy": true}, {"formula": "MgTaIr2", "space_group": "I4/mmm", "share_of_atoms": 0.4, "formation_energy_eV_per_atom": -0.676, "structure_is_from": "OQMD"}], "energy_above_that_mixture_meV_per_atom": 45}, "notes_on_the_results": {"notes": ["The TaIr in the mixture lies 11 meV per atom below a measured form, which is in space group Pmma (COD 1523600).", "No lower state came from starting with parallel or opposed spins."]}, "run_times": {"relaxation_and_ground_state": ["The learned potential PET-MAD, first guess at the structure, which DFT may not use (10 atoms): 17 s on 4 vCPUs (AMD EPYC).", "r²SCAN single point, 11 runs: from 9 s (10 atoms, 196 k-points, light settings) to 33 s (20 atoms, 98 k-points, spin-polarised, light settings) on 4 vCPUs (AMD EPYC), summing to 3.5 min.", "r²SCAN relaxation (10 atoms, 242 k-points, 5 steps): 17 s on 4 vCPUs (AMD EPYC).", "r²SCAN relaxation (10 atoms, 576 k-points, 4 steps): 12 s on 16 vCPUs (AMD EPYC).", "r²SCAN single point with band energies (10 atoms, 392 k-points, bands at 155 k-points): 10 s on 16 vCPUs (AMD EPYC).", "r²SCAN single point with density of states (10 atoms, 162 k-points, 1,296-point k-mesh for the density of states): 24 s on 4 vCPUs (AMD EPYC).", "r²SCAN+SOC single point with density of states (10 atoms, 162 k-points, 1,296-point k-mesh for the density of states): 25 s on 16 vCPUs (AMD EPYC).", "Together these used 30 vCPU-minutes."]}}